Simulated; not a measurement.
{"formula": "Yb2CdS4", "space_group": "Fd-3m", "property": "relaxed structure and ground state", "method": {"name": "PBEsol", "program": "VASP 6.6.1", "in_general": "The crystal is relaxed with density functional theory in VASP, a plane-wave PAW code, using PBEsol, a GGA functional, with spin. DFT starts from a learned potential's guess (PET-MAD or PET-OMat) where that lies near the starting structure, and from the starting structure too where the guess goes far. A few collinear magnetic orders are tried wherever a moment survives, and the relaxation keeps the starting symmetry unless such an order lowers it. All this is at 0 K, for perfectly ordered crystals, without zero-point energy, spin–orbit coupling, a Hubbard U or long-range dispersion forces. VASP gives the energies, forces and stresses, and our own optimiser moves the atoms and the cell, with the stress corrected for the finite cutoff.", "caveats": ["The ground state's runs didn't search the filling of the open d or f shell, so a state of lower energy, perhaps with a gap, may have been missed."]}, "notes": ["Yb's 4f electrons are in the valence. Functionals often place such levels poorly, and we haven't tested PBEsol on them."], "values": {"volume_Å3_per_atom": 23.86, "density_g_per_cm3": 5.83, "formation_energy_eV_per_atom": -1.39, "band_gap_eV": 0.0, "magnetic_order": "antiferromagnetic", "net_spin_moment_μB_per_formula_unit": 0.0, "largest_atomic_spin_moment_μB": 0.45}, "structure": {"origin_choice": 2, "cell": {"a": 11.015}, "sites": [["Yb", "16c", 0, 0, 0], ["Cd", "8b", 0.375, 0.375, 0.375], ["S", "32e", 0.2429, 0.2429, 0.2429]], "relaxed_in": "PBEsol", "starting_structure": "a calculated one from the Materials Project", "before_relaxation": {"space_group": "Fd-3m", "origin_choice": 2, "cell": {"a": 11.348}, "sites": [["Yb", "16c", 0, 0, 0], ["Cd", "8b", 0.375, 0.375, 0.375], ["S", "32e", 0.2451, 0.2451, 0.2451]]}}, "notes_on_the_results": {"notes": ["Relaxed Yb₂CdS₄: space group Fd-3m, 14 atoms in the primitive cell, 23.86 Å³ per atom, 5.83 g/cm³", "Neighbours: Yb has 6 S at 2.68 Å [YbS₆ octahedron, angles 87 to 93°]. Cd has 4 S at 2.52 Å [CdS₄ tetrahedron]. S has 1 Cd at 2.52 Å and 3 Yb at 2.68 Å. The shortest Yb–Yb distance is 3.89 Å.", "Formation energy: −1.390 eV per atom, from fcc Yb (space group Fm-3m), hcp Cd (space group P6_3/mmc) and orthorhombic S₈ (space group Fddd).", "Magnetism: undecided, since the lowest states are too close to rank with confidence. One has a net moment of 1.2 μB per formula unit, and the results here are for another, which is antiferromagnetic, with no net moment. Spins are opposed in 1/3 of the Yb–Yb pairs at 3.89 Å. The spins form (100) layers 2.8 Å apart, two up and two down. The moments within atomic spheres, whose radii are about 0.4 of each atom's shortest bond and so grow with it, are Yb ±0.45; S ±0.05 and ±0.02 μB. DFT often gives a metal weak moments that the real one lacks, so these may not be real.", "This is the lowest state found from 14 collinear starts. On the structure relaxed from parallel spins, rougher runs with fewer k-points give the states these energies in meV per Yb, by the share of Yb–Yb pairs that are opposed: parallel, 0; this order (1/3 at 3.89 Å and 2/3 at 6.74 Å), +2.0; 2/3 at 3.89 Å and 2/3 at 6.74 Å, +9.0; 2/3 at 3.89 Å and 1/3 at 6.74 Å, +9.6. With the full k-points, and relaxed only where that promised a gain, this state lies 2.0 meV per Yb below parallel spins. Relaxing this order promised next to no gain, so its structure is the one to which the parallel start relaxed. The list leaves out the state without moments, which lies at +18.9.", "Band gap (PBEsol): none, so it is a metal. The density of states at the Fermi level, averaged over about 0.1 eV, is 1.40 per eV per atom."]}, "run_times": {"this_calculation": ["VASP, PBEsol single point, 18 runs (14 atoms): from 53 s (3×3×3 k-mesh, spin-polarised, light settings) to 51 min (4×4×4 k-mesh, spin-polarised, light settings) on 16 vCPUs (AMD EPYC), summing to 2.1 h.", "VASP, PBEsol single point, 3 runs (28 atoms, spin-polarised): from 11 min (32 k-points, light settings) to 18 min (108 k-points) on 32 vCPUs (AMD EPYC), summing to 40 min.", "The learned potential PET-OMat, finite-difference Hessian to precondition DFT's relaxation (14 atoms): 9 s on 4 vCPUs (AMD EPYC).", "VASP, PBEsol relaxation (14 atoms, 4×4×4 k-mesh, spin-polarised, 5 steps): 7.8 min on 16 vCPUs (AMD EPYC).", "VASP, PBEsol single point with band energies (28 atoms, 108 k-points, bands at 64 k-points, spin-polarised): 49 min on 32 vCPUs (AMD EPYC).", "Together these used 83 vCPU-hours."]}}